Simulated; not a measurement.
{"step": "AlH(CH3)2* → Al(CH3)2* + H*", "covered_by": "Ru*, 24 in the cell, or 22.3 a nm²", "face": "RuAl(100)", "about": "Part of a network of reactions for the thermal atomic layer deposition of RuAl on itself. The slab was cut from the crystal at rev-vdW-DF2's lattice (a = 2.993 Å), and is 8.8 Å thick, with its lowest 57% of atoms held and Al outermost. In rev-vdW-DF2 it had the lowest surface energy of 8 endings of 5 low-index faces that aren't polar, each in its smallest cell, at chemical potentials midway between those of the film's equilibria with its two neighbouring solids. In rev-vdW-DF2's tests of this slab with Cl, CO and an adatom, a finer k-mesh than the energies' moved an energy of adsorption by up to 0.02 eV (0.9%), a wider cell (where the site was the same) by 0.02 eV (0.9%), and more held layers by 0.02 eV (1.2%), where the percentages are of those energies' mean size.", "method": "Plane-wave PAW DFT in our DFT code. rev-vdW-DF2 made the structures and vibrations, from starts that learned potentials proposed, and r²SCAN+rVV10, optB88-vdW and RPBE are single points on those structures. optB88-vdW is close kin to rev-vdW-DF2, so their agreement shows little. RPBE has no dispersion, so it binds large fragments too weakly, to the slab and to each other. A star marks what is adsorbed. Energies are electronic, with no zero-point energy unless they say so. PET-MAD ran with D3 dispersion. The slab is Al48Ru36, with its lowest 48 atoms held, in a cell of 1.07 nm² by 30 Å, with a dipole correction. Its k-mesh is 2×2 shifted for structures and 3×3 for energies, which are extrapolated from a Gaussian smearing of 0.2 eV. Each energy had a search for lower electronic states. rev-vdW-DF2's also tested for a magnet, and the other methods have spin only where it found one. In a bond or a structure the slab's atoms are marked (s) and the layer's (l), and z is from the slab's highest atom under the layer alone. Atoms count as bonded within 1.22 times the sum of their covalent radii plus 0.1 Å, and hollows of different stacking aren't told apart. Wavenumbers are with the slab held still, so by the reduced mass the stretch of a bond to one of its atoms is too low, by up to about half where that atom is much the lighter. The layer is held still too, so the stretch of a heavy atom's bond to one of its light atoms can be several times too low. The layer serves as the surface. Its atoms stay near their places in the lowest arrangement found in which all touch the slab, and none of the slab's moves by over about 1.8 Å. Each energy is taken against that layer alone. Whatever the equation names is added to the whole layer. Whether such a layer would form, or last at a process's temperature, isn't tested here. Each reactant and product is at its lowest found, in a cell of its own with the whole layer.", "the_layer_alone_in_rev-vdW-DF2": {"copies_by_their_bonds": {"Ru to 4 Al and 1 Ru": 12, "Ru to 1 Al": 12}, "contacts_of_bonding_length_between_copies": {"Ru–Ru": 96}}, "search": "The learned potential PET-MAD began 18 scans and 40 guesses with the bonds half made, and refined the lowest. DFT tried 3 of its lowest paths, and a lower one may exist. Moves between sites are taken to be faster than the step.", "known_errors": ["Against 15 barriers of small molecules on Ru, Rh, Ir and NiAl, derived from measurements (three are those of functionals that match molecular beams, one of them RPBE), the mean absolute error was 0.41 eV (46% of the mean size) in rev-vdW-DF2, 0.50 (55%) in r²SCAN+rVV10, 0.35 (39%) in optB88-vdW and 0.16 (18%) in RPBE. On average rev-vdW-DF2 put the 7 from the gas 0.56 eV (77%) too low, the 5 splittings on the surface 0.29 eV (31%) too low and the 3 recombinations 0.28 eV (22%) too high. In rev-vdW-DF2, 29 differences between them of over 0.2 eV (0.87 on average) were 58% off, and 86% had the right sign. So rev-vdW-DF2 missed our pass mark (0.2 eV and 25%, with differences under 50% off and 85% right in sign). RPBE met it. Trends between faces are barely tested. No measured case had a halogen, a precursor or a large ligand, or was on Mo or a silicide.", "In all 26 whole reactions that were checked against tabulated enthalpies (of metal halides, carbonyls and RuO₄), all four methods put the way from the gaseous precursor to the film too far uphill, by a mean 1.6 to 1.9 eV a molecule (47% to 57% of the mean size). Their spread doesn't show this error, and how it's shared among the steps is unknown.", "That check is of clean faces. Among spectators only two values were checked, water's binding among O on Ru and CO's barrier to burning among O on Rh (with 0.44 of a layer, against the measured 0.5), and the mean absolute error was 0.18 eV (20% of the mean size) in rev-vdW-DF2, 0.33 (37%) in r²SCAN+rVV10, 0.18 (21%) in optB88-vdW and 0.27 (30%) in RPBE. These are too few for a pass.", "A lower arrangement may exist. A fragment that is no step's reactant has seldom had such a start.", "Of 161 random states and tops on covered faces, a search twice as long from another seed found one lower by over 0.1 eV for 29 (18%), by 1.12 eV at most, and only a higher one for 25. It found one for 1 of the 2 that had none.", "In 14 random cases with no spin in the narrower cells, VASP's r²SCAN+rVV10 gave the saddles' heights over their two ends within 0.008 eV of this program's on average (1.0% of their mean size), and 0.04 eV at worst."], "outcome": "The top is a saddle that was converged on DFT's forces, with a negative curvature along its mode. DFT relaxations from its two sides gave the structures before and after it. Those could stop at 0.05 eV/Å, so either may be a shelf and no true minimum. The Al–H distance is already 2.17 Å in the minimum before this saddle, as such a bond is stretched in the reactant too.", "top_above_the_reactants_eV": {"covered": {"rev-vdW-DF2": -0.01, "r²SCAN+rVV10": 0.04, "optB88-vdW": -0.01, "RPBE": 0.06, "range": "0.07 eV, of values near zero (0.05 eV without RPBE)"}, "clean": {"rev-vdW-DF2": 1.08, "r²SCAN+rVV10": 1.28, "optB88-vdW": 1.05, "RPBE": 1.0}}, "top_above_the_free_molecule_eV": {"covered": {"rev-vdW-DF2": -4.27, "r²SCAN+rVV10": -4.52, "optB88-vdW": -4.05, "RPBE": -2.9, "range": "1.62 eV, 41% of their mean size (0.47 eV without RPBE)", "signs": "agree"}, "clean": {"rev-vdW-DF2": -0.91, "r²SCAN+rVV10": -0.96, "optB88-vdW": -0.92, "RPBE": -0.28}}, "top_above_the_products_eV": {"covered": {"r²SCAN+rVV10": 0.19, "optB88-vdW": 0.49, "RPBE": -0.2}, "clean": {"rev-vdW-DF2": 0.23, "r²SCAN+rVV10": 0.22, "optB88-vdW": 0.24, "RPBE": 0.24}}, "reaction_energy_eV": {"covered": {"r²SCAN+rVV10": -0.15, "optB88-vdW": -0.5, "RPBE": 0.27, "signs": "differ, but only by RPBE's"}, "clean": {"rev-vdW-DF2": 0.85, "r²SCAN+rVV10": 1.06, "optB88-vdW": 0.81, "RPBE": 0.76}}, "rise_of_the_top_from_the_clean_face_eV": {"rev-vdW-DF2": -3.36, "r²SCAN+rVV10": -3.56, "optB88-vdW": -3.12, "RPBE": -2.62, "range": "0.94 eV, 30% of their mean size (0.44 eV without RPBE)", "signs": "agree"}, "rates": {"about": "By transition-state theory, at kT/h over the highest in free energy of the top and the two sides, with no tunnelling, diffusion or count of equivalent paths. Where two fragments meet, a constant is per site, and is to be multiplied by both coverages. The adsorbate's atoms vibrate harmonically on a rigid slab, with imaginary modes and those under 50 cm⁻¹ raised to that, which understates the entropy of what is loosely bound. They leave out the layer's own vibrations and the entropy of its arrangements.", "°C": [200, 300, 400], "forward": {"rev-vdW-DF2_zero_point_change_to_the_top_eV": -0.03, "rev-vdW-DF2_prefactor_over_the_top_at_300_°C_per_s": "7.7e+12", "log10_rate_constant_per_s": {"rev-vdW-DF2": [13.0, 13.1, 13.1], "r²SCAN+rVV10": [12.8, 12.8, 12.9], "optB88-vdW": [13.0, 13.1, 13.1], "RPBE": [10.3, 10.8, 11.2], "range": [2.7, 2.3, 1.9], "range_without_RPBE": [0.2, 0.3, 0.2]}}, "backward": {"rev-vdW-DF2_zero_point_change_to_the_top_eV": -0.02, "rev-vdW-DF2_prefactor_over_the_top_at_300_°C_per_s": "9.2e+12", "log10_rate_constant_per_s": {"rev-vdW-DF2": [5.5, 6.9, 7.9], "r²SCAN+rVV10": [11.1, 11.4, 11.7], "optB88-vdW": [7.6, 8.6, 9.4], "RPBE": [13.0, 13.1, 13.1], "range": [7.5, 6.2, 5.2], "range_without_RPBE": [5.6, 4.5, 3.8]}}, "from_the_gas": {"about": "Of an ideal gas that is trapped at every collision, and then either leaves or takes this step, on 15 sites a nm².", "collisions_per_site_and_s_at_10_Pa": [11000.0, 9600.0, 8900.0], "log10_chance_per_collision": {"rev-vdW-DF2": [0.0, 0.0, 0.0], "r²SCAN+rVV10": [0.0, 0.0, 0.0], "optB88-vdW": [0.0, 0.0, 0.0], "RPBE": [0.0, 0.0, 0.0], "range": [0.0, 0.0, 0.0], "range_without_RPBE": [0.0, 0.0, 0.0]}}}, "in_rev-vdW-DF2": {"apart": {"AlH(CH3)2*": "Al to 5 Ru; C to 1 Ru (×2); H to 1 Ru", "Al(CH3)2*": "Al to 5 Ru; C to 1 Ru (×2)", "H*": "H to 2 Ru"}, "along_the_path": {"before": {"eV_against_the_top_on_the_structures_mesh": -0.03, "parting_Al1–H10_Å": 2.17, "bonded": "Al to 5 Ru; C to 1 Ru (×2); H to 1 Ru"}, "top": {"eV_against_the_top_on_the_structures_mesh": 0.0, "parting_Al1–H10_Å": 2.77, "bonded": "Al to 5 Ru; C to 1 Ru (×2); H to 1 Ru"}, "after": {"eV_against_the_top_on_the_structures_mesh": -0.12, "parting_Al1–H10_Å": 3.29, "bonded": "Al to 5 Ru; C to 1 Ru (×2); H to 2 Ru"}}, "at_the_top": {"bonds_to_the_slab_Å": {"Al1–Ru(l)": [2.51, 2.52, 2.52, 2.54, 2.92], "C2–Ru(l)": [2.17], "C6–Ru(l)": [2.16], "H10–Ru(l)": [1.65]}, "own_bonds_Å": {"Al1–C2": 2.33, "Al1–C6": 2.4}, "bader_charge_e": 0.66, "bader_charges_e": {"Al1": 1.67, "C2": -0.39, "C6": -0.37}, "work_function_eV": {"the_layer_alone": 5.1, "with_it": 4.49}, "moment_of_the_cell_μB": {"the_layer_alone": 11.41, "with_it": 0.1}, "wavenumbers_cm-1": "301i 121 128 150 185 211 236 250 277 314 426 429 441 613 641 655 668 1195 1214 1329 1348 1384 1406 1807 2681 2740 2939 2944 3009 3017", "sum_of_the_atoms_moments_without_their_signs_μB": {"about": "Some moments are opposed, so a change in the cell's moment may be one of their order.", "the_layer_alone": 11.9, "with_it": 7.0}, "structure_Å": "Al1 0.00 0.00 4.50; C2 -0.51 2.10 5.36; H3 0.30 2.78 5.69; H4 -0.47 1.25 6.09; H5 -1.49 2.54 5.57; C6 2.21 0.37 5.35; H7 2.52 1.38 5.65; H8 3.01 -0.36 5.54; H9 1.43 0.06 6.09; H10 -2.77 -0.05 4.61; Ru(l) -0.44 2.10 3.20; Ru(l) 0.40 -2.05 3.10; Ru(l) 2.11 0.40 3.19; Ru(l) 0.04 0.03 1.58; Ru(l) -2.10 -0.36 3.13"}}, "notes": ["Where a top lies below the reactants or the products, the barrier is only the rise to the higher of those."], "doubts": ["Some of these results are doubtful; see the notes after them."], "notes_on_the_results": {"doubts": ["AlH(CH3)2* had the program's warning on its electronic state: changed order.", "In rev-vdW-DF2 3 of 5 starts of AlH(CH3)2* didn't stay as they were. The lowest of those became Al(CH3)2* + H*, 0.18 eV below the given state, which may be short-lived.", "On PET-MAD 92 of 112 starts of AlH(CH3)2* broke up, so it may split as it lands. Its state is only the lowest that stayed whole.", "Al(CH3)2* had the program's warning on its electronic state: changed order.", "In rev-vdW-DF2 2 of 5 starts of Al(CH3)2* didn't stay as they were. The lowest of those became Al(CH3)* + CH3*, 0.46 eV below the given state, which may be short-lived.", "H* moves distant atoms of the slab or the layer by up to 0.48 Å, so its energy may include a change of the face itself.", "H* has a moment in r²SCAN+rVV10 that differs from rev-vdW-DF2's by over 2 μB, so that energy may include the slab's own magnetism.", "The top had the program's warning on its electronic state: changed order.", "The layer itself may not last. In rev-vdW-DF2 a structure of it in which a copy rose out of contact with the slab lay 0.42 eV lower, and was set aside.", "The layer alone has a moment in r²SCAN+rVV10 that differs from rev-vdW-DF2's by over 2 μB, so that energy may include the slab's own magnetism."]}, "run_times": ["a search for a fragment's layers with the learned potential PET-MAD (109 atoms): 1,472 s on 16 vCPUs (AMD EPYC).", "anneals by molecular dynamics, and relaxations with a learned potential, and not DFT (108 atoms): 94 s on one shared H100.", "relaxations with a learned potential, and not DFT (108 atoms): 1 s on one shared H100.", "rev-vdW-DF2 relaxation of a slab in our DFT code, 3 runs (108 atoms): 149 to 585 s each on 16 vCPUs (AMD EPYC).", "rev-vdW-DF2 single point on a slab in our DFT code, with a search for lower electronic states, 3 runs (108 to 118 atoms): 185 to 917 s each on 32 vCPUs (AMD EPYC).", "a search for a fragment's poses with the learned potential PET-MAD (118 atoms): 1,302 s on 16 vCPUs (AMD EPYC).", "a search for a step's saddles with the learned potential PET-MAD (118 atoms): 670 s on 16 vCPUs (Intel Xeon).", "rev-vdW-DF2 search for a saddle and its ends in our DFT code, with the learned potential PET-MAD choosing the steps, 3 runs (118 atoms): 800 to 8,990 s each on 16 vCPUs (AMD EPYC, Intel Xeon).", "r²SCAN+rVV10 single point on a slab in our DFT code, with a search for lower electronic states, 2 runs (108 to 118 atoms): 306 s each on 32 vCPUs (AMD EPYC, Intel Xeon).", "optB88-vdW single point on a slab in our DFT code, with a search for lower electronic states, 2 runs (108 to 118 atoms): 135 to 430 s each on 32 vCPUs (AMD EPYC, Intel Xeon).", "RPBE single point on a slab in our DFT code, with a search for lower electronic states, 2 runs (108 to 118 atoms): 124 to 267 s each on 32 vCPUs (AMD EPYC).", "rev-vdW-DF2 single point on a slab in our DFT code, with a search for lower electronic states (108 atoms): 555 s on 16 vCPUs (Intel Xeon).", "rev-vdW-DF2 force constants of an adsorbate by finite differences in our DFT code, 2 runs (118 atoms): 969 to 1,415 s each on 16 vCPUs (AMD EPYC, Intel Xeon)."]}